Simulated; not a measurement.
{"formula": "K3BP2", "space_group": "C2/c", "property": "Bader charges", "method": {"name": "r²SCAN+rVV10, with Bader's analysis of the density", "program": "our DFT code", "known_error": "In our tests on over 100 crystals, our DFT code's and VASP's mean charges of an element differed by 0.01 e in the median, and by about 0.3 e at most, in perchlorates, where our DFT code's match a calculation with all the electrons."}, "notes": ["A Bader charge is not an oxidation state: in a salt it's usually smaller, and in an alloy it also counts how the atoms share the space.", "Our own script averages the atoms' charges, and gives any maximum of the density on a bond between two like atoms of a non-metal or metalloid to those atoms.", "The remaining notes are on the crystal's structure and ground state.", "The gap in r²SCAN+rVV10 is typically 20 to 30% too narrow, by our tests."], "values": {"mean_charges_e": {"K": 0.78, "B": -1.18, "P": -0.59}, "mean_basin_volumes_Å3": {"K": 22.9, "B": 18.7, "P": 40.6}}, "structure": {"cell": {"a": 9.245, "b": 8.787, "c": 8.996, "beta": 111.52}, "sites": [["K", "4e", 0, 0.152, 0.25], ["K", "8f", 0.2049, 0.4492, 0.9829], ["B", "4e", 0, 0.7826, 0.25], ["P", "8f", 0.1279, 0.2217, 0.6443]], "relaxed_in": "r²SCAN+rVV10", "starting_structure": "a measured one from the Crystallography Open Database"}, "ground_state": {"method": "r²SCAN+rVV10", "program": "our DFT code", "energy_above_hull_meV_per_atom": 0, "magnetic_order": "none"}, "run_times": {"this_property": ["Our DFT code, r²SCAN+rVV10 single point with Bader charges (12 atoms, 147 k-points): 9 s on 16 vCPUs (AMD EPYC)."]}}